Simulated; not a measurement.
{"formula": "Mg5Ga4", "space_group": "C2/m", "property": "plasma frequency and Fermi velocity", "method": {"name": "r²SCAN", "program": "The DFT code and BoltzTraP2 26.3.1", "known_error": "In our tests on 28 metals, its plasma frequencies missed the measured ones by 13% in the median and were mostly too high, most of all in the magnets Fe and FeSn, at 1.7 and 2.6 times the measured."}, "notes": ["BoltzTraP2 interpolated the bands from 2561 irreducible k-points. The sums over the Fermi surface are at 300 K, without spin–orbit coupling. The plasma frequency is Drude's, unscreened. All electrons are taken to have one mean free path λ, which isn't calculated. Correlations that make electrons heavier are left out."], "values": {"plasma_frequency_eV": 5.69, "rms_fermi_velocity_1e5_m_per_s": 8.01, "resistivity_times_mean_free_path_1e-16_ohm_m2": 13.4, "lowest_plasma_frequency_eV": 4.54, "highest_plasma_frequency_eV": 6.42, "resistivity_times_mean_free_path_along_best_axis_1e-16_ohm_m2": 10.7, "resistivity_times_mean_free_path_along_worst_axis_1e-16_ohm_m2": 19.7}, "structure": {"cell": {"a": 9.75, "b": 4.259, "c": 9.406, "beta": 112.87}, "sites": [["Mg", "2a", 0, 0, 0], ["Mg", "4i", 0.0983, 0, 0.3907], ["Mg", "4i", 0.2459, 0, 0.8348], ["Ga", "4i", 0.3764, 0, 0.3854], ["Ga", "4i", 0.4517, 0, 0.156]], "relaxed_in": "r²SCAN", "starting_structure": "a calculated one from the Alexandria database"}, "ground_state": {"method": "r²SCAN", "program": "dft", "energy_above_hull_meV_per_atom": 35, "magnetic_order": "none"}, "notes_on_the_results": {"notes": ["The plasma frequency is 6.42 eV at 11° from c, 5.94 along b and 4.54 at 11° from the normal to the bc plane, with a root mean square of 5.69. On their own k-mesh, these sums have 0.39 states per eV and atom at the Fermi level.", "The resistivity times λ is 10.7 × 10⁻¹⁶ Ω m² at 15° from c, 12.5 along b and 19.7 at 15° from the normal to the bc plane, with a harmonic mean of 13.4."]}, "run_times": {"this_property": ["r²SCAN single point with band energies, 7 runs (9 atoms, 240 k-points): from 9 s (bands at 134 k-points) to 35 s (bands at 2,561 k-points) on 16 vCPUs (AMD EPYC), summing to 1.9 min.", "BoltzTraP2, band interpolation and Boltzmann transport, 4 runs (9 atoms, 5 bands): from 17 s (884 irreducible k-points) to 53 s (2,561 irreducible k-points) on 4 vCPUs (Intel Xeon), summing to 1.8 min.", "Together these used 38 vCPU-minutes."]}}